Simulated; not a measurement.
{"formula": "AlGeO3", "space_group": "P-31m", "property": "point defect", "of": {"defect": "Ge vacancy"}, "method": {"name": "HSE06 supercell at one k-point, with the atoms held where r²SCAN left them after a search in PBEsol, and corrected for its size", "program": "VASP 6.6.1, with our DFT code for the band gap and the permittivities, and pydefect 0.10.1 for the correction", "known_error": "This sort of defect wasn't checked systematically, but donors' levels deeper than 0.1 eV were 0.3 eV from measured ones on average, and anion vacancies' 0.5 eV."}, "notes": ["Charges from +4 to −4 were calculated, in a supercell of 80 atoms whose images lie 9.6 Å apart. There, at one mean-value k-point, away from Γ, VASP relaxed 36 defect structures with PBEsol, and then, with r²SCAN, the best at each charge that the defect held. A relaxation stops, often at its first step in the second functional, once it is predicted to gain under 4 meV more in the first or 8 meV in the second, and that gain is counted. One that runs out of steps may have up to 50 meV left. The size correction (after Kumagai and Oba) uses a static permittivity of 6.8 to 9.9 by axis.", "Each charge's spin was chosen at a k-point that splits degenerate levels, and in PBEsol unless another came close there, so a higher one may be the true one. Only the nearest neighbours are listed, so longer bonds may be left out.", "The remaining notes are on the crystal's structure and ground state.", "The gap in r²SCAN is typically 20 to 30% too narrow, by our tests."], "caution": "Some of these results are doubtful; see the notes after them.", "values": {"host_band_gap_eV": 5.04, "stable_charges": null, "transition_levels": [{"charges": "+2/+1", "above_valence_band_eV": null, "below_conduction_band_eV": null}, {"charges": "+1/0", "above_valence_band_eV": null, "below_conduction_band_eV": null}, {"charges": "0/-3", "above_valence_band_eV": null, "below_conduction_band_eV": null}]}, "structure": {"cell": {"a": 4.822, "c": 5.785}, "sites": [["Al", "2c", "1/3", "2/3", 0], ["Ge", "2e", 0, 0, 0.2916], ["O", "6k", 0.3446, 0, 0.1798]], "relaxed_in": "r²SCAN", "starting_structure": "a calculated one from the Open Quantum Materials Database"}, "ground_state": {"method": "r²SCAN", "program": "our DFT code", "energy_above_hull_meV_per_atom": 19, "magnetic_order": "none"}, "notes_on_the_results": {"notes": ["VASP then ran HSE06 on seven of the defect's structures and on the perfect cell, with the atoms held. Those are the states that were stable in r²SCAN or might become so, and the hybrid hasn't tested any other charge. The valence-band top is the perfect cell's highest level, moved by r²SCAN's step from its k-point to the true top, and the gap of 5.0 eV is HSE06's by our DFT code.", "The study in r²SCAN has these doubts. The closed shell at a charge of −2 came out unstable beside a stable open one, from whose structure it wasn't started. So a lower form or spin of it may have been missed, and its energy and levels aren't settled. That charge may be the lowest in mid-gap, so the energy there isn't settled. A separate search, for the crystal's doping limits, found this defect lower, with a formation energy at the valence-band top of 9.40 eV at a charge of −1, 11.43 eV at −2 and 17.96 eV at −4. So which charges are stable isn't settled, nor is any level or energy that this undercuts. Two or more of the vacancy's holes can bond the anions around it in many ways, and the search began from few of those. In our tests on cations' vacancies a wider one lowered some states by over 1 eV, and changed the stable charges of 25 of 38, mostly by adding a positive one low in the gap. So at the charges that hold that many holes the energy may be too high, and a stable charge or a level may be missing or wrong. The hybrid ran only on its structures, so a level beside a charge of +1, 0, −1, −2, −3 and −4 isn't settled here either.", "As the Fermi level rises through the gap, the defect's charge seems to go from +2 to +1, then 0, then −3. (+2/+1) isn't settled, and came out 0.02 eV above the valence-band top and 5.02 eV below the conduction-band bottom. (+1/0) isn't settled, and came out 1.99 eV above the valence-band top and 3.04 eV below the conduction-band bottom. (0/−3) isn't settled, and came out 2.12 eV above the valence-band top and 2.92 eV below the conduction-band bottom. It takes more than one electron at once (negative U), and there the charge −1 lies 0.14 eV higher and −2 lies 1.02 eV higher.", "Counting from the valence-band top, the study from r²SCAN's energies, in the same gap, has (+1/0) at 1.63 eV; (0/−3) at 2.14 eV. Not all of that study's levels are settled.", "At a charge of 0, with two unpaired electrons and 93% of the atoms' spin on three O, one O atom nearby moves 1.9 Å, into the empty site, and then has 1 Ge at 1.78 Å. At a charge of +1, with one unpaired electron and 80% of the atoms' spin on one O, one O atom nearby moves 2.0 Å, into the empty site, and then has 1 O at 1.47 Å. At a charge of +2, one O atom nearby moves 2.0 Å, into the empty site, and then has 2 O at 1.50 Å. At a charge of −3, with one unpaired electron and 54% of the atoms' spin on one Ge, one Ge atom nearby moves 1.7 Å, to lie between two empty sites, and then has 6 O at 1.91 Å.", "At a charge of +3, HSE06 leaves a force of 1.7 eV/Å, net of any in the perfect cell, on an atom of a localised state that misses being stable by 0.19 eV, so that state might gain up to some tenths of an eV by relaxing.", "At a charge of −4 at least one starting structure didn't settle, or rearranged the whole cell, and is left out. That near the valence-band top, and at so high a charge, (+2/+1) may not lie in the gap at all, given the error of the correction for the cell's size.", "In r²SCAN another spin lay about as low at a charge of 0. The hybrid wasn't run with that spin, so such a charge may be more stable than it seems here.", "HSE06 often makes so wide a gap too narrow, by a few tenths of an eV or, in the widest, by over 2 eV, so levels may lie further from one edge or both than is given, and one just inside the true gap may be missed."]}, "run_times": {"this_property": ["Our DFT code, r²SCAN single point (10 atoms, 81 k-points): 8 s on 4 vCPUs (AMD EPYC 7R43).", "Our DFT code, HSE06 single point with band energies (10 atoms, 4×4×4 k-mesh, bands at 1 k-point): 8 s on 16 vCPUs (AMD EPYC).", "Our DFT code, r²SCAN single point with band energies (10 atoms, 180 k-points, bands at 4 k-points): 6 s on 4 vCPUs (Intel Xeon 6975P-C).", "Our DFT code, r²SCAN DFPT Γ-point phonons, permittivity and Born charges with their ground state (10 atoms, 81 k-points, further k-points of its own for the field's response): 22 s on 4 vCPUs (AMD EPYC 9R45).", "pydefect, finite-size charge corrections, 46 runs: 2 to 4 s each on 4 vCPUs (AMD EPYC), summing to 1.9 min.", "Its runs, timed or not, include those on the perfect crystal, and the semilocal search for the defect's structures."]}}